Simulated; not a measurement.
{"formula": "Y2MgZn7", "space_group": "P-4m2", "property": "Bader charges", "method": {"name": "r²SCAN, with Bader's analysis of the density", "program": "our DFT code", "known_error": "In our tests on over 100 crystals, our DFT code's and VASP's mean charges of an element differed by 0.01 e in the median, and by about 0.3 e at most, in perchlorates, where our DFT code's match a calculation with all the electrons."}, "notes": ["Sites are numbered by element in the order of the structure's list, and are given only where an element's atoms differ by 0.05 e or more.", "A Bader charge is not an oxidation state: in a salt it's usually smaller, and in an alloy it also counts how the atoms share the space.", "Our own script averages the atoms' charges, and gives any maximum of the density on a bond between two like atoms of a non-metal or metalloid to those atoms.", "Electrons between the atoms, as in an electride, count as an atom's unless the density has a maximum there."], "structure": {"cell": {"a": 4.088, "c": 11.024}, "sites": [["Y", "2g", 0, 0.5, 0.2652], ["Mg", "1a", 0, 0, 0], ["Zn", "1b", 0.5, 0.5, 0], ["Zn", "1c", 0.5, 0.5, 0.5], ["Zn", "1d", 0, 0, 0.5], ["Zn", "2g", 0, 0.5, 0.6303], ["Zn", "2g", 0, 0.5, 0.849]], "relaxed_in": "r²SCAN", "starting_structure": "a calculated one from the Alexandria database"}, "values": {"mean_charges_e": {"Y": 1.68, "Mg": 1.47, "Zn": -0.69}, "charges_of_unlike_sites_e": {"Zn1": -0.69, "Zn2": -0.29, "Zn3": -0.29, "Zn4": -0.6, "Zn5": -1.17}, "mean_basin_volumes_Å3": {"Y": 17.1, "Mg": 6.8, "Zn": 20.5}}, "ground_state": {"method": "r²SCAN", "program": "our DFT code", "energy_above_hull_meV_per_atom": 32, "magnetic_order": "none"}, "run_times": {"this_property": ["Our DFT code, r²SCAN single point with Bader charges (10 atoms, 486 k-points): 50 s on 4 vCPUs (Intel Xeon)."]}}